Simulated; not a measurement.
{"formula": "CoSe2", "space_group": "P-3m1", "property": "Bader charges", "method": {"name": "r²SCAN+rVV10, with Bader's analysis of the density", "program": "our DFT code", "known_error": "In our tests on over 100 crystals, our DFT code's and VASP's mean charges of an element differed by 0.01 e in the median, and by about 0.3 e at most, in perchlorates, where our DFT code's match a calculation with all the electrons."}, "notes": ["A Bader charge is not an oxidation state: in a salt it's usually smaller, and in an alloy it also counts how the atoms share the space.", "Our own script averages the atoms' charges, and gives any maximum of the density on a bond between two like atoms of a non-metal or metalloid to those atoms.", "Electrons between the atoms, as in an electride, count as an atom's unless the density has a maximum there."], "caution": "The crystal's structure or ground state is in some doubt; see the notes after the results.", "values": {"mean_charges_e": {"Co": 0.52, "Se": -0.26}, "mean_basin_volumes_Å3": {"Co": 10.1, "Se": 21.6}}, "structure": {"cell": {"a": 3.449, "c": 5.168}, "sites": [["Co", "1a", 0, 0, 0], ["Se", "2d", "1/3", "2/3", 0.2429]], "relaxed_in": "r²SCAN+rVV10", "starting_structure": "a calculated one from the Alexandria database"}, "ground_state": {"method": "r²SCAN+rVV10", "program": "our DFT code", "energy_above_hull_meV_per_atom": 55, "magnetic_order": "none"}, "notes_on_the_results": {"notes": ["The remaining notes are on the crystal's structure and ground state.", "The crystal lies 55 meV per atom above another structure of this formula, one from the Materials Project in space group Pnnm."]}, "run_times": {"this_property": ["Our DFT code, r²SCAN+rVV10 single point with Bader charges (3 atoms, 4,500 k-points): 26 s on 4 vCPUs (Intel Xeon)."]}}